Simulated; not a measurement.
{"formula": "CaY2Zn6", "space_group": "P6/mmm", "property": "orbital make-up of the electronic states", "method": {"name": "r²SCAN, with Löwdin's projections of the states", "program": "our DFT code", "known_error": "In our tests on 61 crystals, our DFT code and VASP agreed within 0.05 eV on a centre and 1 point on a share nine times in ten, but another choice of orbitals often changes a share by 10 to 60% of itself, and typically moves a centre by 0.1 eV, or by 0.3 for an early metal's d and 0.7 for a metal's p."}, "notes": ["Our DFT code projects the states on free atoms' orbitals, made orthogonal by Löwdin's method, and our own script averages over energy, so counts and shares are approximate.", "A shell's centre is the mean energy of the middle 80% of its filled states, over all its element's atoms, and its marks are the means around their 10% and 90% points. Its count includes its share of the bonds, so a formally empty shell has one too.", "In our tests against measurement (in arXiv:1505.05245 and arXiv:2007.11150), r²SCAN put the d states of Zn and Cd 1.6 to 3.2 eV too high.", "Energies are from the Fermi level, and states are counted down to −17 eV. A shell may have gaps between its marks, so its centre is a mean and needn't be a level. Weight in a distant band can pull a mark far out, and the centre too.", "Densities of states are of both spins, and are converged to about 5%, except beside narrow peaks and in dips. Those at the Fermi level are averaged over about 0.1 eV, so beside a steep edge they take in its tail.", "The empty d shell of Ca is projected on for the shares, and not for the counts.", "The d shells of Ca and Y are wide enough to take in part of the neighbours' states, so their weight in the filled states and at the Fermi level can be too high."], "caution": "Some of these results are doubtful; see the notes after them.", "values": {"filled_shells": {"Y 4d": {"electrons_per_atom": 2.7, "centre_eV": -1.84, "lower_mark_eV": -5.5, "upper_mark_eV": -0.2}, "Zn 3d": {"electrons_per_atom": 10.0, "centre_eV": -7.2, "lower_mark_eV": -7.6, "upper_mark_eV": -6.8}}, "states_at_the_fermi_level_per_eV_per_atom": 0.57, "mean_states_per_eV_per_atom_in_ranges_from_the_fermi_level": {"−1.5 to 0 eV": 0.57, "−0.3 to 0 eV": 0.81, "0 to 0.3 eV": 0.49, "0 to 1.5 eV": 0.48}, "shares_at_the_fermi_level_percent": {"Y 4d": 48, "Ca 3d": 11, "Zn 3d": 1, "the rest": 40}, "states_at_the_fermi_level_per_eV_per_atom_of_its_element": {"Ca 3d": 0.58, "Y 4d": 1.22, "Zn 3d": 0.009}}, "structure": {"cell": {"a": 7.695, "c": 3.555}, "sites": [["Ca", "1a", 0, 0, 0], ["Y", "2c", "1/3", "2/3", 0], ["Zn", "6k", 0.3346, 0, 0.5]], "relaxed_in": "r²SCAN", "starting_structure": "a calculated one from the Alexandria database"}, "ground_state": {"method": "r²SCAN", "program": "our DFT code", "energy_above_hull_meV_per_atom": 24, "magnetic_order": "none"}, "notes_on_the_results": {"notes": ["Within 1.5 eV of the Fermi level the density of states, per eV and atom and averaged over about 0.1 eV, is highest (0.88) at −0.20 eV. It stays above half of that from −1.23 to +0.72 eV. Within 1.5 eV of the Fermi level it is lowest (0.28) at the lower end of that range.", "The rest of the states lies in shells that aren't named, such as most elements' outer s, or in no orbital, as between the atoms. At the Fermi level it is so large that the named shells are a poor description. Most metals' empty p shells aren't projected on, so their neighbours' counts and shares take in part of that weight."]}, "run_times": {"this_property": ["Our DFT code, r²SCAN single point with density of states, 2 runs (9 atoms, 360 k-points, 1,900-point k-mesh for the density of states): 10 to 16 s each on 16 vCPUs (AMD EPYC).", "Of these, the runs added for the analysis of the shells (methods run: r²SCAN) used 4.3 vCPU-minutes.", "Of these, the runs added for the analysis of the Fermi level (methods run: r²SCAN) used 2.7 vCPU-minutes.", "A calculation may also rest on runs that weren't added for it."]}}